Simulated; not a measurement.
{"formula": "CaZrGeO5", "space_group": "P-1", "property": "point defect", "of": {"defect": "Fe on Zr's site", "site": ["Zr", "1a", 0, 0, 0]}, "method": {"name": "r²SCAN supercell at one k-point, searched from several starting structures in PBEsol, corrected for its size, and set against HSE06's band edges", "program": "VASP 6.6.1, with our DFT code for the band edges and the permittivity, and pydefect 0.10.1 for the correction", "known_error": "Twenty-nine levels of Ti to Cu, nearly all in tetrahedral semiconductors, were 0.2 eV from measured ones on average, but both in gaps of over 3.5 eV were 0.8 too high; formation energies were 0.5 eV off for Schottky and Frenkel pairs, nearly all in halides, and a like calculation of neutral oxygen vacancies was 0.8 eV off."}, "notes": ["Only the nearest neighbours are listed, so longer bonds may be left out.", "The remaining notes are on the crystal's structure and ground state.", "The gap in r²SCAN is typically 20 to 30% too narrow, by our tests."], "caution": "Some of these results are doubtful; see the notes after them.", "values": {"stable_charges": null, "transition_levels": null, "formation_energy_with_fermi_level_at_valence_band_top_eV": null, "formation_energy_with_fermi_level_in_mid_gap_eV": null}, "structure": {"cell": {"a": 5.579, "b": 5.79, "c": 7.469, "alpha": 104.42, "beta": 101.78, "gamma": 107.29}, "sites": [["Ca", "2i", 0.3462, 0.6811, 0.2052], ["Zr", "1a", 0, 0, 0], ["Zr", "1b", 0, 0, 0.5], ["Ge", "2i", 0.3148, 0.6747, 0.7508], ["O", "2i", 0.0734, 0.6627, 0.8728], ["O", "2i", 0.1028, 0.9303, 0.2509], ["O", "2i", 0.2829, 0.3748, 0.6045], ["O", "2i", 0.3112, 0.891, 0.6251], ["O", "2i", 0.3975, 0.2459, 0.0567]], "relaxed_in": "r²SCAN", "starting_structure": "a calculated one from the Materials Project"}, "ground_state": {"method": "r²SCAN", "program": "our DFT code", "energy_above_hull_meV_per_atom": 10, "magnetic_order": "none"}, "notes_on_the_results": {"notes": ["Charges from +4 to −4 were calculated, in a supercell of 80 atoms whose images lie 10.5 Å apart. There, at one mean-value k-point, away from Γ, VASP relaxed 47 defect structures with PBEsol, and then, with r²SCAN, the best at each charge that the defect held. A relaxation stops, often at its first step in the second functional, once it is predicted to gain under 4 meV more in the first or 8 meV in the second, and that gain is counted. One that runs out of steps may have up to 50 meV left. The size correction (after Kumagai and Oba) uses a static permittivity of 13 to 20 by axis. Of two sites it is on the one that is lowest at a charge of −2, by 0.01 eV in PBEsol. Its other charges were started only there, and on another site its levels may differ.", "The band edges are HSE06's, by our DFT code, 5.7 eV apart. Aligned by the mean electrostatic potential, HSE06's valence-band top lies 0.77 eV below r²SCAN's, and its conduction-band bottom 0.36 eV above r²SCAN's, whose gap is 4.54 eV with the supercell's settings. Unless it is said below, a deep level stays put while those edges move, so its depth changes by that edge's shift.", "The defect's levels aren't settled, since at a charge of +4 a run didn't finish or didn't settle.", "The study goes on without counting those runs of the defect, so none of the numbers below is settled. That leaves no calculated state at a charge of +4, though one there may be stable. It may lie far lower, so any formation energy below may be far too high, and any charge beyond those that were calculated is a guess. As the Fermi level rises through the gap, the defect's charge goes from +1 to 0, then −1, then −2, then −4. (+1/0) lies 1.47 eV above the valence-band top and 4.20 eV below the conduction-band bottom. (0/−1) lies 2.48 eV above the valence-band top and 3.19 eV below the conduction-band bottom. (−1/−2) lies 4.47 eV above the valence-band top and 1.20 eV below the conduction-band bottom. (−2/−4) isn't settled: at a charge of −3, a further hole may well be held like the one before it, but this method can't show by how much. Whatever that state's energy, the charges −2 and −4 cross 5.53 eV above the valence-band top and 0.14 eV below the conduction-band bottom. The charge of −2 may not be stable at all, since the state at a charge of −3 may lie lower.", "At a charge of −2, with four unpaired electrons and 93% of the atoms' spin on one Fe, it has 6 O at 1.95 to 2.28 Å, where Zr had 6 O at 2.02 to 2.14 Å. At a charge of −1, with five unpaired electrons and 86% of the atoms' spin on one Fe, it has 6 O at 1.91 to 2.13 Å, where Zr had 6 O at 2.02 to 2.14 Å. At a charge of 0, with four unpaired electrons and 87% of the atoms' spin on one Fe, it has 6 O at 1.78 to 2.07 Å, where Zr had 6 O at 2.02 to 2.14 Å. At a charge of −4, with four unpaired electrons and 92% of the atoms' spin on one Fe, it has 6 O at 1.91 to 2.32 Å, where Zr had 6 O at 2.02 to 2.14 Å. At a charge of +1, with three unpaired electrons and 81% of the atoms' spin on one Fe, it has 6 O at 1.78 to 1.95 Å, where Zr had 6 O at 2.02 to 2.14 Å.", "Formation energy, not settled: 0.70 eV with the Fermi level in mid-gap (−0.42 eV at the valence-band top and −3.61 eV at the conduction-band bottom), under the conditions of growth that favour the defect most, with chemical potentials, counted from the elements at 0 K, of −2.91 eV for Fe and −9.03 eV for Zr, in equilibrium with O₂ gas at 1000 K and 1 bar, solid ZrO₂ from the Materials Project, solid CaGeO₃ from the Materials Project and solid Ca₃Fe₂Ge₃O₁₂ from the Materials Project. Where the energy is below zero, the defect would form until it had moved the Fermi level. These energies put the crystal 10 meV per atom above its competing phases of other formulas, which is within the functional's error, so it is taken as level with them, which narrows the chemical potentials' range or fixes them.", "At a charge of 0 the defect can capture an electron from the conduction-band bottom, which frees 3.19 eV. Its luminescence isn't settled, since its levels aren't, so these numbers are only for information. The atoms then move, by 1.8 amu^½ Å in mass-weighted distance, and give 1.20 eV to phonons, so the emission peaks at 1.99 eV. Of that relaxation, 0.40 eV is the correction for the cell's size, mostly for the ions' polarisation beyond it. The motion and its forces are only those within the cell. By the forces that set off that motion, the phonons' mean energy is 84 meV, and so the Huang–Rhys factor is 14. That makes the band 0.75 eV wide at half its height in the cold, and 0.78 eV at 300 K. The two states' parabolas cross 0.82 eV up, which is the classical barrier to capture without light. Any error in HSE06's gap passes into these energies.", "At a charge of +4 at least one starting structure didn't settle, or rearranged the whole cell, and is left out. Where Fe has a partly filled d or f shell, its levels are less sure, since r²SCAN misplaces such a shell. At a charge of +2 a state with four unpaired electrons lay lowest in PBEsol, but had some of its charge in a band. So the one that was kept, with no unpaired electrons, may be an excited state, and that charge more stable than it seems.", "These further numbers aren't settled. A state at a charge of −3 isn't counted, since some of the charge is in a band. If it is counted, then by r²SCAN's own states, at +2, +1, 0, −1, −2, −3 and −4, the metastable (−3/−4) lies 0.93 eV below the conduction-band bottom. A carrier in a wide orbital is counted from its band edge there, and moves with it from r²SCAN to HSE06. The energy of so spread an electron depends on the cell. At its one k-point, the perfect crystal's lowest empty level lies 0.29 eV above the conduction-band bottom."]}, "run_times": {"this_property": ["Our DFT code, r²SCAN single point (16 atoms, 48 k-points): 13 s on 4 vCPUs (AMD EPYC).", "Our DFT code, HSE06 single point with band energies (16 atoms, 36 k-points, bands at 2 k-points): 76 s on 16 vCPUs (AMD EPYC).", "Our DFT code, r²SCAN single point with band energies (16 atoms, 120 k-points, bands at 4 k-points): 9 s on 16 vCPUs (AMD EPYC).", "Our DFT code, r²SCAN DFPT Γ-point phonons, permittivity and Born charges with their ground state (16 atoms, 48 k-points, further k-points of its own for the field's response): 41 s on 16 vCPUs (AMD EPYC).", "pydefect, finite-size charge corrections, 50 runs: 2 to 4 s each on 4 vCPUs, summing to 2.3 min.", "Its runs, timed or not, include those on the perfect crystal, and any on an element, but not those behind its hull of competing phases."]}}